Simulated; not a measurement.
{"formula": "Hf(SeO3)2", "space_group": "R3", "property": "orbital make-up of the electronic states", "method": {"name": "r²SCAN+rVV10, with Löwdin's projections of the states", "program": "our DFT code", "known_error": "In our tests on 61 crystals, our DFT code and VASP agreed within 0.05 eV on a centre and 1 point on a share nine times in ten, but another choice of orbitals often changes a share by 10 to 60% of itself, and typically moves a centre by 0.1 eV, or by 0.3 for an early metal's d and 0.7 for a metal's p."}, "notes": ["Our DFT code projects the states on free atoms' orbitals, made orthogonal by Löwdin's method, and our own script averages over energy, so counts and shares are approximate.", "A shell's centre is the mean energy of the middle 80% of its filled states, over all its element's atoms, and its marks are the means around their 10% and 90% points. Its count includes its share of the bonds, so a formally empty shell has one too.", "What a shell has below the lowest energy that is counted, as in the 2s bands of N, O and F, is left out, so its count can be short.", "Energies are from the valence-band top, and states are counted down to −12 eV. A shell may have gaps between its marks, so its centre is a mean and needn't be a level. Weight in a distant band can pull a mark far out, and the centre too.", "The shares of the highest filled and the lowest empty state are means over any states that are degenerate with them. Those within 0.3 eV can differ, since a flatter band nearby can outweigh that state.", "The rest of the states lies in shells that aren't named, such as most elements' outer s, or in no orbital, as between the atoms. Most metals' empty p shells aren't projected on, so their neighbours' counts and shares take in part of that weight.", "These states are calculated without spin–orbit coupling, which would split Hf 5d and Se 4p.", "The remaining notes are on the crystal's structure and ground state.", "The gap in r²SCAN+rVV10 is typically 20 to 30% too narrow, by our tests."], "structure": {"cell": {"a": 5.049, "c": 18.579}, "sites": [["Hf", "3a", 0, 0, 0], ["Se", "3a", 0, 0, 0.2266], ["Se", "3a", 0, 0, 0.4408], ["O", "9b", 0.048, 0.6998, 0.9327], ["O", "9b", 0.0491, 0.3477, 0.0679]], "relaxed_in": "r²SCAN+rVV10", "starting_structure": "a calculated one from the Alexandria database"}, "values": {"filled_shells": {"Hf 5d": {"electrons_per_atom": 1.7, "centre_eV": -3.92, "lower_mark_eV": -7.9, "upper_mark_eV": -1.5}, "Se 4p": {"electrons_per_atom": 2.1, "centre_eV": -5.07, "lower_mark_eV": -6.7, "upper_mark_eV": -1.5}, "O 2p": {"electrons_per_atom": 4.9, "centre_eV": -2.87, "lower_mark_eV": -6.6, "upper_mark_eV": -0.9}}, "shares_within_0.3_eV_of_the_valence_band_top_percent": {"O 2p": 76, "Se 4p": 10, "Hf 5d": 1, "the rest": 13}, "shares_within_0.3_eV_of_the_conduction_band_bottom_percent": {"Se 4p": 44, "Hf 5d": 26, "O 2p": 13, "the rest": 18}, "shares_of_the_highest_filled_state_percent": {"O 2p": 76, "Se 4p": 11, "the rest": 13}, "shares_of_the_lowest_empty_state_percent": {"Se 4p": 45, "Hf 5d": 26, "O 2p": 11, "the rest": 18}}, "ground_state": {"method": "r²SCAN+rVV10", "program": "our DFT code", "energy_above_hull_meV_per_atom": 45, "magnetic_order": "none"}, "notes_on_the_results": {"notes": ["The remaining notes are on the crystal's structure and ground state.", "The crystal lies 45 meV per atom above another structure of this formula, one built by analogy with a form of TiSe₂O₆, in space group P2_1/c."]}, "run_times": {"this_property": ["Our DFT code, r²SCAN+rVV10 single point with density of states (9 atoms, 6×6×6 k-mesh, 13×13×13 k-mesh for the density of states): 33 s on 16 vCPUs (AMD EPYC)."]}}